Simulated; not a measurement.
{"formula": "Y2NiPt4Ga3", "space_group": "P-4m2", "property": "plasma frequency and Fermi velocity", "method": {"name": "r²SCAN", "program": "The DFT code and BoltzTraP2 26.3.1", "known_error": "In our tests on 28 metals, its plasma frequencies missed the measured ones by 13% in the median and were mostly too high, most of all in the magnets Fe and FeSn, at 1.7 and 2.6 times the measured."}, "notes": ["BoltzTraP2 interpolated the bands from 288 irreducible k-points. The sums over the Fermi surface are at 300 K, without spin–orbit coupling. The plasma frequency is Drude's, unscreened. All electrons are taken to have one mean free path λ, which isn't calculated. Correlations that make electrons heavier are left out."], "values": {"plasma_frequency_eV": 3.85, "rms_fermi_velocity_1e5_m_per_s": 4.6, "resistivity_times_mean_free_path_1e-16_ohm_m2": 16.1, "lowest_plasma_frequency_eV": 3.08, "highest_plasma_frequency_eV": 4.18, "resistivity_times_mean_free_path_along_best_axis_1e-16_ohm_m2": 13.8, "resistivity_times_mean_free_path_along_worst_axis_1e-16_ohm_m2": 24.2}, "structure": {"cell": {"a": 4.039, "c": 10.909}, "sites": [["Y", "2g", 0, 0.5, 0.2424], ["Ni", "1a", 0, 0, 0], ["Pt", "1c", 0.5, 0.5, 0.5], ["Pt", "1d", 0, 0, 0.5], ["Pt", "2g", 0, 0.5, 0.8599], ["Ga", "1b", 0.5, 0.5, 0], ["Ga", "2g", 0, 0.5, 0.6359]], "relaxed_in": "r²SCAN", "starting_structure": "a calculated one from the Alexandria database"}, "ground_state": {"method": "r²SCAN", "program": "dft", "energy_above_hull_meV_per_atom": 59, "magnetic_order": "none"}, "notes_on_the_results": {"notes": ["The plasma frequency is 4.18 eV in the ab plane and 3.08 along c, with a root mean square of 3.85. On their own k-mesh, these sums have 0.48 states per eV and atom at the Fermi level.", "The resistivity times λ is 13.8 × 10⁻¹⁶ Ω m² in the ab plane and 24.2 along c, with a harmonic mean of 16.1."]}, "run_times": {"this_property": ["r²SCAN single point with band energies (10 atoms, 256 k-points, bands at 50 k-points): 23 s on 4 vCPUs (AMD EPYC).", "r²SCAN single point with band energies, 4 runs (10 atoms, 256 k-points): from 10 s (bands at 126 k-points) to 27 s (bands at 320 k-points) on 16 vCPUs (AMD EPYC), summing to 81 s.", "BoltzTraP2, band interpolation and Boltzmann transport, 3 runs (10 atoms, 9 bands): from 4 s (50 irreducible k-points) to 6 s (288 irreducible k-points) on 4 vCPUs (AMD EPYC), summing to 14 s.", "Together these used 24 vCPU-minutes."]}}